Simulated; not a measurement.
{"formula": "ScPdZn", "space_group": "Cmcm", "property": "Bader charges", "method": {"name": "r²SCAN, with Bader's analysis of the density", "program": "our DFT code", "known_error": "In our tests on over 100 crystals, our DFT code's and VASP's mean charges of an element differed by 0.01 e in the median, and by about 0.3 e at most, in perchlorates, where our DFT code's match a calculation with all the electrons."}, "notes": ["A Bader charge is not an oxidation state: in a salt it's usually smaller, and in an alloy it also counts how the atoms share the space.", "Our own script averages the atoms' charges, and gives any maximum of the density on a bond between two like atoms of a non-metal or metalloid to those atoms.", "Electrons between the atoms, as in an electride, count as an atom's unless the density has a maximum there."], "caution": "The crystal's structure or ground state is in some doubt; see the notes after the results.", "values": {"mean_charges_e": {"Sc": 1.59, "Pd": -1.47, "Zn": -0.13}, "mean_basin_volumes_Å3": {"Sc": 11.4, "Pd": 23.8, "Zn": 16.0}}, "structure": {"cell": {"a": 4.268, "b": 9.131, "c": 5.252}, "sites": [["Sc", "4c", 0, 0.2929, 0.25], ["Pd", "4c", 0, 0.5961, 0.25], ["Zn", "4a", 0, 0, 0]], "relaxed_in": "r²SCAN", "starting_structure": "a calculated one from the Materials Project"}, "ground_state": {"method": "r²SCAN", "program": "our DFT code", "energy_above_hull_meV_per_atom": 0, "magnetic_order": "none"}, "notes_on_the_results": {"notes": ["The remaining notes are on the crystal's structure and ground state.", "Learned potentials relaxed some other structures of this formula and put them higher, and DFT didn't calculate them, so one may still be lower."]}, "run_times": {"this_property": ["Our DFT code, r²SCAN single point with Bader charges (6 atoms, 960 k-points): 22 s on 4 vCPUs (Intel Xeon)."]}}